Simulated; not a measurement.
{"formula": "Na3Fe2S4", "space_group": "Pnma", "property": "electric field gradients and quadrupole couplings", "method": {"name": "r²SCAN", "program": "dft", "known_error": "In our tests on 74 crystals, none a known magnet or with a U, 83 quadrupole couplings lay typically 10% from the measured ones, but small ones can be far off, and in four salts with nearly degenerate d orbitals Fe's Mössbauer splittings were mostly 1.6 to 3 times too large."}, "notes": ["The gradients are for atoms at rest. Vzz is the tensor's principal value of largest size. A coupling is the size of eQVzz/h, for the isotope's tabulated quadrupole moment Q (Stone, IAEA, INDC(NDS)-0833, 2021). A site's number counts its element's sites in the structure's order.", "The gradients are those of the magnetic state, whose order, uneven filling of the orbitals or slight distortion can give a site a gradient or an asymmetry that the structure's symmetry forbids. Where it makes a site's atoms differ, the largest is given. An NQR line leaves out the hyperfine field of that order, which would split it.", "The remaining notes are on the crystal's structure and ground state.", "A real form can lie above another if it is made at high pressure or temperature. DFT can also misrank two forms, as r²SCAN puts rutile above anatase, and hcp Co above bcc.", "r²SCAN can choose the wrong magnetic order, or give one to a crystal that really has none."], "caution": "Some of these results are doubtful; see the notes after them.", "values": {"sites": {"Na1": {"Vzz_1e21_V_per_m2": -0.41, "asymmetry": 0.42, "Vzz_axis": "towards a neighbouring S", "isotope": "23Na", "quadrupole_coupling_size_MHz": 1.02, "highest_NQR_line_MHz": 0.527}, "Na2": {"Vzz_1e21_V_per_m2": 0.7, "asymmetry": 0.98, "isotope": "23Na", "quadrupole_coupling_size_MHz": 1.75, "highest_NQR_line_MHz": 1.01}, "Fe": {"Vzz_1e21_V_per_m2": 8.77, "asymmetry": 0.26}, "S1": {"Vzz_1e21_V_per_m2": -4.44, "asymmetry": 0.14, "isotope": "33S", "quadrupole_coupling_size_MHz": 7.44, "highest_NQR_line_MHz": 3.73}, "S2": {"Vzz_1e21_V_per_m2": -4.88, "asymmetry": 0.15, "isotope": "33S", "quadrupole_coupling_size_MHz": 8.19, "highest_NQR_line_MHz": 4.11}, "S3": {"Vzz_1e21_V_per_m2": 1.9, "asymmetry": 0.97, "isotope": "33S", "quadrupole_coupling_size_MHz": 3.19, "highest_NQR_line_MHz": 1.83}}}, "structure": {"cell": {"a": 6.623, "b": 10.546, "c": 10.68}, "sites": [["Na", "4c", 0.0793, 0.25, 0.2343], ["Na", "8d", 0.0334, 0.086, 0.853], ["Fe", "8d", 0.0442, 0.1202, 0.5306], ["S", "4c", 0.2985, 0.25, 0.463], ["S", "4c", 0.3677, 0.25, 0.8398], ["S", "8d", 0.1671, 0.555, 0.6306]], "relaxed_in": "r²SCAN", "starting_structure": "a measured one from the Crystallography Open Database"}, "ground_state": {"method": "r²SCAN", "program": "dft", "energy_above_hull_meV_per_atom": 8, "magnetic_order": "antiferromagnetic"}, "notes_on_the_results": {"notes": ["Where the asymmetry is near 1, Vzz's sign and axis say little.", "The remaining notes are on the crystal's structure and ground state.", "The crystal lies 8 meV per atom above another structure of this formula, one from our own calculations in space group C2/c.", "Without a U, the gap in r²SCAN of a compound with moments on an open d shell can be several times too narrow."]}, "run_times": {"this_property": ["r²SCAN single point with electric field gradients (36 atoms, 54 k-points, spin-polarised): 59 s on 16 vCPUs (AMD EPYC)."]}}